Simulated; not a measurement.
{"formula": "BaCaCdP2", "space_group": "Cmc2_1", "property": "Bader charges", "method": {"name": "r²SCAN+rVV10, with Bader's analysis of the density", "program": "our DFT code", "known_error": "In our tests on over 100 crystals, our DFT code's and VASP's mean charges of an element differed by 0.01 e in the median, and by about 0.3 e at most, in perchlorates, where our DFT code's match a calculation with all the electrons."}, "notes": ["Sites are numbered by element in the order of the structure's list, and are given only where an element's atoms differ by 0.05 e or more.", "A Bader charge is not an oxidation state: in a salt it's usually smaller, and in an alloy it also counts how the atoms share the space.", "Our own script averages the atoms' charges, and gives any maximum of the density on a bond between two like atoms of a non-metal or metalloid to those atoms.", "The remaining notes are on the crystal's structure and ground state.", "The gap in r²SCAN+rVV10 is typically 20 to 30% too narrow, by our tests."], "values": {"mean_charges_e": {"Ba": 1.34, "Ca": 1.41, "Cd": 0.34, "P": -1.55}, "charges_of_unlike_sites_e": {"P1": -1.48, "P2": -1.62}, "mean_basin_volumes_Å3": {"Ba": 28.4, "Ca": 13.9, "Cd": 21.5, "P": 33.7}}, "structure": {"cell": {"a": 4.326, "b": 17.38, "c": 6.975}, "sites": [["Ba", "4a", 0, 0.1985, 0], ["Ca", "4a", 0, 0.0276, 0.308], ["Cd", "4a", 0, 0.4055, 0.1407], ["P", "4a", 0, 0.1661, 0.5337], ["P", "4a", 0, 0.4455, 0.5176]], "relaxed_in": "r²SCAN+rVV10", "starting_structure": "a calculated one from the Open Quantum Materials Database"}, "ground_state": {"method": "r²SCAN+rVV10", "program": "our DFT code", "energy_above_hull_meV_per_atom": 0, "magnetic_order": "none"}, "run_times": {"this_property": ["Our DFT code, r²SCAN+rVV10 single point with Bader charges (10 atoms, 162 k-points): 49 s on 4 vCPUs (Intel Xeon)."]}}